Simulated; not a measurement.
{"formula": "GaAl3P4", "space_group": "P-43m", "property": "point defect", "of": {"defect": "Si on Al's site"}, "method": {"name": "DD-RSH-CAM supercell at one k-point, with the atoms relaxed from where r²SCAN left them after a search in PBEsol, and corrected for its size, with r²SCAN's changes of energy in a larger supercell of 96 atoms", "program": "VASP 6.6.1, with our DFT code for the band gap and the permittivities, and pydefect 0.10.1 for the correction", "known_error": "Seventeen donors' levels were 0.19 eV from measured ones on average, but the six deeper than 0.1 eV were 0.4 off and the worst 1.7; those tests had no larger supercell and no relaxation in the hybrid."}, "notes": ["Charges from +1 to −1 were calculated, in a supercell of 48 atoms whose images lie 9.5 Å apart. There, at one mean-value k-point, away from Γ, VASP relaxed nine defect structures with PBEsol, and then, with r²SCAN, the best at each charge that the defect held. A relaxation stops, often at its first step in the second functional, once it is predicted to gain under 4 meV more in the first or 8 meV in the second, and that gain is counted. One that runs out of steps may have up to 50 meV left. The size correction (after Kumagai and Oba) uses a static permittivity of 10.0.", "VASP then relaxed the perfect cell and three of the defect's structures in DD-RSH-CAM, on the same lattice. The perfect cell's atoms moved by up to 0.01 Å, which gained 0.01 eV, and the defect's structures were given the same moves beforehand. The valence-band top is the perfect cell's highest level, moved by r²SCAN's step from its k-point to the true top, and the gap of 2.5 eV is DD-RSH-CAM's by our DFT code. DD-RSH-CAM's share of exact exchange falls from 100% at short range to 13% at long range, which is the inverse of the crystal's electronic permittivity, and is half way between at 0.4 Å.", "A DX centre isn't ruled out, since the search has missed that deep state of charge −1 in other such donors. Only the nearest neighbours are listed, so longer bonds may be left out.", "A shallow level's depth isn't the hybrid's own, since the model takes its mass and permittivity from the study in r²SCAN.", "The remaining notes are on the crystal's structure and ground state.", "The gap in r²SCAN is typically 20 to 30% too narrow, by our tests."], "caution": "Some of these results are doubtful; see the notes after them.", "structure": {"cell": {"a": 5.474}, "sites": [["Ga", "1a", 0, 0, 0], ["Al", "3c", 0, 0.5, 0.5], ["P", "4e", 0.2502, 0.2502, 0.2502]], "relaxed_in": "r²SCAN", "starting_structure": "an ordered model of a disordered alloy, made by putting other elements into a structure from the Materials Project or the Crystallography Open Database and relaxing it with the learned potential PET-OMat"}, "values": {"host_band_gap_eV": 2.47, "stable_charges": [1, 0], "transition_levels": [{"charges": "+1/0", "above_valence_band_eV": 2.31, "below_conduction_band_eV": 0.16, "kind": "shallow donor"}]}, "ground_state": {"method": "r²SCAN", "program": "our DFT code", "energy_above_hull_meV_per_atom": 3, "magnetic_order": "none"}, "notes_on_the_results": {"notes": ["With r²SCAN, VASP also relaxed the states that are stable or nearly so in a larger supercell, of 96 atoms whose images lie 13.4 Å apart, and corrected them likewise. That changed their energies by +0.01 eV at +1. DD-RSH-CAM wasn't run in that cell, and its energies at those charges are given the same changes.", "As the Fermi level rises through the gap, the defect's charge goes from +1 to 0. (+1/0) is shallow: no deeper state of its electron was found, and a hydrogen-like model with a calculated band mass of 1.2 free-electron masses binds it by roughly 0.16 eV. No negative state was found to be stable in the gap (though the crossing (+1/−1) lies only 0.25 eV inside the conduction band).", "Counting from the valence-band top, the study from r²SCAN's energies, in HSE06's gap of 2.3 eV, has (+1/0) shallow, about 0.16 eV from the conduction-band bottom by a hydrogen-like model.", "At a charge of +1, it has 4 P at 2.29 Å, where Al had 4 P at 2.37 Å.", "At a charge of −1 it can rearrange, but the best such structure that was found misses being stable by 0.66 eV where it comes nearest: it has 3 P at 2.28 Å, where Al had 4 P at 2.37 Å, and lies 1.2 Å off the site.", "In DD-RSH-CAM some of the charge is in a band at a charge of 0, so that state is left out.", "The defect's own relaxation in DD-RSH-CAM gained 0.00 eV at +1 and 0.02 eV at −1.", "These further numbers aren't settled. A state at a charge of 0 isn't counted, since some of the charge is in a band. If it is counted, then by DD-RSH-CAM's own states, at +1, 0 and −1, (+1/0) lies 0.02 eV below the conduction-band bottom. The energy of so spread an electron depends on the cell. At its one k-point, the perfect crystal's lowest empty level lies 0.54 eV above the conduction-band bottom, and the electron gains up to 0.24 eV by exchange with itself."]}, "run_times": {"this_property": ["Our DFT code, r²SCAN DFPT permittivity and Born charges with their ground state (8 atoms, 5×5×5 k-mesh, 5×5×5 k-mesh for the density and further k-points of its own for the field's response): 14 s on 4 vCPUs (AMD EPYC).", "Our DFT code, RPA@r²SCAN dielectric matrix at one q-point with its ground state (8 atoms, 4 k-points, 684 empty bands, 150 eV screening cutoff): 8 s on 16 vCPUs (AMD EPYC).", "Our DFT code, DD-RSH-CAM single point (8 atoms, 54 k-points): 11 s on 16 vCPUs (AMD EPYC).", "Our DFT code, DD-RSH-CAM's screened stand-in single point with band energies (8 atoms, 54 k-points, bands at 1 k-point): 16 s on 16 vCPUs (AMD EPYC).", "Our DFT code, r²SCAN single point (8 atoms, 54 k-points): 3 s on 4 vCPUs (AMD EPYC 9R45).", "Our DFT code, HSE06 single point with band energies (8 atoms, 54 k-points, bands at 1 k-point): 11 s on 16 vCPUs (AMD EPYC).", "Our DFT code, r²SCAN single point with band energies (8 atoms, 108 k-points, bands at 4 k-points): 4 s on 4 vCPUs (AMD EPYC).", "Our DFT code, r²SCAN DFPT Γ-point phonons, permittivity and Born charges with their ground state (8 atoms, 5×5×5 k-mesh, 5×5×5 k-mesh for the density and further k-points of its own for the field's response): 39 s on 4 vCPUs (Intel Xeon 6975P-C).", "pydefect, finite-size charge corrections, 11 runs: 2 to 3 s each on 4 vCPUs (AMD EPYC), summing to 24 s.", "Its runs, timed or not, include those on the perfect crystal, and the semilocal search for the defect's structures."]}}